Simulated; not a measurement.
{"formula": "BaNi3Si2", "space_group": "P6_3/mmc", "property": "Bader charges", "method": {"name": "r²SCAN, with Bader's analysis of the density", "program": "our DFT code", "known_error": "In our tests on over 100 crystals, our DFT code's and VASP's mean charges of an element differed by 0.01 e in the median, and by about 0.3 e at most, in perchlorates, where our DFT code's match a calculation with all the electrons."}, "notes": ["Sites are numbered by element in the order of the structure's list, and are given only where an element's atoms differ by 0.05 e or more.", "A Bader charge is not an oxidation state: in a salt it's usually smaller, and in an alloy it also counts how the atoms share the space.", "Our own script averages the atoms' charges, and gives any maximum of the density on a bond between two like atoms of a non-metal or metalloid to those atoms.", "Electrons between the atoms, as in an electride, count as an atom's unless the density has a maximum there."], "values": {"mean_charges_e": {"Ba": 1.18, "Ni": -0.45, "Si": 0.09}, "charges_of_unlike_sites_e": {"Ni1": -0.01, "Ni2": -0.67}, "mean_basin_volumes_Å3": {"Ba": 26.7, "Ni": 14.0, "Si": 16.1}}, "structure": {"cell": {"a": 3.948, "c": 14.931}, "sites": [["Ba", "2b", 0, 0, 0.25], ["Ni", "2a", 0, 0, 0], ["Ni", "4f", "1/3", "2/3", 0.0733], ["Si", "4f", "1/3", "2/3", 0.5806]], "relaxed_in": "r²SCAN", "starting_structure": "a calculated one from the Alexandria database"}, "ground_state": {"method": "r²SCAN", "program": "our DFT code", "energy_above_hull_meV_per_atom": 41, "magnetic_order": "none"}, "run_times": {"this_property": ["Our DFT code, r²SCAN single point with Bader charges (12 atoms, 676 k-points): 37 s on 4 vCPUs (AMD EPYC)."]}}